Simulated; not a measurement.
{"formula": "Zn2P2O7", "space_group": "C2/m", "property": "point defect", "of": {"defect": "In on Zn's site"}, "method": {"name": "HSE06 supercell at one k-point, with the atoms held where r²SCAN left them after a search in PBEsol, and corrected for its size", "program": "VASP 6.6.1, with our DFT code for the band gap and the permittivities, and pydefect 0.10.1 for the correction", "known_error": "Twenty donors' levels were 0.13 eV from measured ones on average, but the eight deeper than 0.1 eV were 0.3 off and the worst 1.2."}, "notes": ["Charges from +1 to −1 were calculated, in a supercell of 88 atoms whose images lie 9.7 Å apart. There, at one k-point, VASP relaxed ten defect structures with PBEsol, and then, with r²SCAN, the best at each charge that the defect held. A relaxation stops, often at its first step in the second functional, once it is predicted to gain under 4 meV more in the first or 8 meV in the second, and that gain is counted. One that runs out of steps may have up to 50 meV left. The size correction (after Kumagai and Oba) uses a static permittivity of 8 to 27 by axis.", "Only the nearest neighbours are listed, so longer bonds may be left out.", "The remaining notes are on the crystal's structure and ground state.", "A real form can lie above another if it is made at high pressure or temperature. DFT can also misrank two forms, as r²SCAN puts rutile above anatase, and hcp Co above bcc.", "The gap in r²SCAN is typically 20 to 30% too narrow, by our tests."], "caution": "Some of these results are doubtful; see the notes after them.", "structure": {"cell": {"a": 6.563, "b": 8.263, "c": 4.513, "beta": 104.86}, "sites": [["Zn", "4g", 0, 0.3094, 0], ["P", "4i", 0.2157, 0, 0.4071], ["O", "2c", 0, 0, 0.5], ["O", "4i", 0.382, 0, 0.7136], ["O", "8j", 0.2224, 0.153, 0.222]], "relaxed_in": "r²SCAN", "starting_structure": "a calculated one from the Materials Project"}, "values": {"host_band_gap_eV": 5.93, "stable_charges": [1, -1], "transition_levels": [{"charges": "+1/-1", "above_valence_band_eV": 4.7, "below_conduction_band_eV": 1.23}]}, "ground_state": {"method": "r²SCAN", "program": "our DFT code", "energy_above_hull_meV_per_atom": 10, "magnetic_order": "none"}, "notes_on_the_results": {"notes": ["VASP then ran HSE06 on three of the defect's structures and on the perfect cell, with the atoms held. Those are the states that were stable in r²SCAN or might become so, and the hybrid hasn't tested any other charge. The valence-band top is the perfect cell's highest level, moved by r²SCAN's step from its k-point to the true top, and the gap of 5.9 eV is HSE06's by our DFT code.", "As the Fermi level rises through the gap, the defect's charge goes from +1 to −1. (+1/−1) lies 4.70 eV above the valence-band top and 1.23 eV below the conduction-band bottom. It takes more than one electron at once (negative U), and there the charge 0 lies 0.22 eV higher.", "Counting from the valence-band top, the study from r²SCAN's energies, in the same gap, has (+1/−1) at 4.66 eV.", "At a charge of +1, it has 6 O at 2.07 to 2.29 Å, where Zn had 6 O at 2.01 to 2.31 Å. At a charge of −1, it has 5 O at 2.37 to 2.80 Å, where Zn had 6 O at 2.01 to 2.31 Å, and lies 0.6 Å off the site, and 2 O atoms have moved 0.8 to 1.0 Å away from the defect's site.", "HSE06 often makes so wide a gap too narrow, by a few tenths of an eV or, in the widest, by over 2 eV, so levels may lie further from one edge or both than is given, and one just inside the true gap may be missed.", "The remaining notes are on the crystal's structure and ground state.", "The crystal lies 10 meV per atom above another structure of this formula, one from the Materials Project in space group Pbcm."]}, "run_times": {"this_property": ["Our DFT code, r²SCAN single point (11 atoms, 80 k-points): 6 s on 4 vCPUs (Intel Xeon).", "Our DFT code, HSE06 single point with band energies (11 atoms, 48 k-points, bands at 1 k-point): 12 s on 16 vCPUs (Intel Xeon).", "Our DFT code, r²SCAN single point with band energies (11 atoms, 192 k-points, bands at 4 k-points): 8 s on 4 vCPUs (Intel Xeon).", "Our DFT code, r²SCAN DFPT Γ-point phonons, permittivity and Born charges with their ground state (11 atoms, 80 k-points): 1.7 min on 16 vCPUs (Intel Xeon).", "pydefect, finite-size charge corrections, 11 runs: 2 to 4 s each on 4 vCPUs (Intel Xeon), summing to 27 s.", "Its runs, timed or not, include those on the perfect crystal, and the semilocal search for the defect's structures."]}}